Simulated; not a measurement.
{"material": "amorphous SiO₂/largely crystalline HfO₂ with an oxide layer of 75% U and 25% B", "family": "dipole layers between amorphous silica and largely crystalline hafnia", "design": {"dopant": "U", "codopant": "B", "share": 25}, "added_cations_1e14_per_cm2": {"B": 1.81, "U": 5.44}, "method": "Learned potentials made this structure. NEP89 quenched the two films, and PET-MAD relaxed them, and then, with every mass set to 25 u, melted the middle of the stack at 5000 K, held it at 3200 K for 4.5 ps, cooled it to 1400 K in 9 ps and then to 100 K, and relaxed it. r²SCAN at 500 eV (PAW, Γ point, dipole correction) then relaxed it for up to 12 steps, towards 0.12 eV/Å. Atoms tagged 0 stayed where the potentials put them, and those tagged 2 moved as one body. The undoped stacks' and crystalline oxides' values were calculated beforehand in the DFT code, with the same PAW files. A threshold shift is the vacuum step of a blank, which is the same stack with a layer of HfO₂, less this stack's.", "check_against_measurements": "This method missed its check: for six elements, differences between mean shifts were 0.32 V off, where 0.25 was allowed and predicting no change gives 0.44. That supports a large change's direction, and not its size. The other quantities are unchecked. No measured shift was compared for B. No measured shift was compared for U.", "limits": "There is no silicon channel, gate metal or fixed charge, and the layer was put at the interface by hand. The potentials have no explicit long-range electrostatics. PET-MAD's energies favour large dipoles more than r²SCAN's do, so it probably exaggerates differences between layers. The slab's free faces can set its gap. The melt's height is fixed by an assumed volume for each oxide, which the added thickness mostly repeats.", "note": "This is one small glass. Its step scatters from glass to glass by 0.6 to 1.2 V, depending on the layer, so only the mean of many is a prediction. A state's shares are as the DFT code divides it among the atoms, and another division would give other shares.", "zero_of_the_shifts": "The blank only adds HfO₂ to HfO₂, which should shift nothing, yet its vacuum step lies 0.26 ± 0.05 V from that of the stack with no layer, for an unknown cause. So the zero of these shifts is unsure by about that much, and those from the blank were mostly more negative than the measured ones.", "threshold_shift_of_all_cells_V": {"mean": -0.336, "standard_error": 0.064, "cells": 117, "mean_from_the_stack_with_no_layer": -0.076}, "r2SCAN": {"vacuum_step_hafnia_less_silica_eV": 0.116, "slab_gap_eV": 1.102, "highest_filled_state_shares": {"O": 0.92, "Si": 0.0, "Hf": 0.06, "B": 0.0, "U": 0.02}, "lowest_empty_state_shares": {"O": 0.09, "Si": 0.0, "Hf": 0.0, "B": 0.0, "U": 0.9}, "threshold_shift_V": -0.85, "largest_force_left_eV_per_angstrom": 0.064, "dopants": {"B": {"effective_coordination_number": 2.95, "oxygen_bond_angstrom": 1.367, "share_of_its_oxygens_on_Si": 0.33, "share_of_its_oxygens_on_Hf": 0.17}, "U": {"effective_coordination_number": 4.36, "oxygen_bond_angstrom": 1.994, "share_of_its_oxygens_on_Si": 0.28, "share_of_its_oxygens_on_Hf": 0.28}}, "Si_O_Si_bridges": 41, "oxygens_on_one_Si": 13, "O_O_bonds": 0}, "structure_from_the_learned_potentials": {"cell_angstrom": [10.5, 10.5, 30.0], "elements": "O O Si O O O O O O O Si O O O Si Si O O Si Si O O Si Si O O Si O Si Si O Si Si Si Si Si O Si Si O Si O Si O O O O O Si O O O O O O Si O O O O O O O Si O O Si O O O O O O Hf Hf Hf O O O Hf O O O O O Hf O O O Hf Hf Hf O O O Hf O O O O O Hf O O O O O O O Hf O O O O Hf O Hf O O Hf Hf O O O Hf O O O O O Hf O Hf Hf Hf Hf O Hf O O O Hf O Hf B U O O U O U U O O O O B O O O O U O O O O O O U O O O O", "tags": "10100010110100101111011010000011100011111111101011110000100000100001011122112221211122111112122221211212212122121111121221112222222111121112222111111111111111111111111111111", "positions_angstrom": [[8.429, 8.716, 9.982], [10.096, 2.97, 6.012], [1.636, 9.703, 11.051], [10.276, 7.886, 8.135], [8.275, 9.634, 7.492], [0.673, 5.413, 7.254], [8.02, 4.233, 10.434], [6.567, 9.819, 5.347], [1.04, 6.375, 9.698], [10.175, 2.164, 13.203], [7.968, 6.648, 6.361], [0.14, 4.176, 15.04], [10.433, 0.871, 7.556], [6.603, 4.826, 8.353], [7.268, 8.133, 10.976], [10.237, 1.318, 6.002], [4.326, 3.997, 17.332], [2.035, 4.089, 20.953], [9.822, 1.129, 12.028], [1.498, 4.977, 10.281], [8.426, 7.992, 5.505], [3.463, 2.96, 11.11], [4.108, 4.358, 11.662], [3.906, 7.888, 7.911], [6.881, 6.662, 10.411], [9.047, 0.356, 5.377], [1.273, 0.52, 8.387], [5.052, 3.951, 6.531], [8.095, 9.594, 5.879], [8.754, 8.41, 8.444], [5.316, 4.683, 10.659], [4.404, 8.919, 10.83], [3.083, 2.771, 9.525], [2.573, 0.771, 5.848], [4.541, 2.48, 6.982], [5.128, 10.182, 6.012], [3.26, 10.03, 11.213], [2.653, 7.11, 12.158], [6.584, 2.031, 17.768], [6.197, 2.007, 16.162], [6.734, 5.118, 9.958], [5.986, 9.191, 10.948], [1.154, 8.754, 17.36], [2.439, 4.236, 9.201], [2.61, 5.458, 11.487], [2.347, 10.496, 7.283], [3.685, 2.395, 14.615], [4.578, 6.407, 7.762], [9.413, 3.471, 10.047], [0.22, 4.17, 10.78], [4.114, 7.551, 11.654], [9.454, 1.951, 10.62], [7.896, 7.128, 7.93], [5.435, 1.147, 6.694], [3.135, 2.264, 6.186], [9.962, 4.317, 6.974], [8.583, 0.203, 12.476], [4.354, 2.448, 8.589], [2.32, 7.533, 7.672], [6.473, 6.124, 6.004], [8.878, 5.3, 6.251], [1.109, 0.936, 5.167], [4.078, 8.57, 9.313], [0.96, 6.769, 8.147], [9.624, 3.639, 8.421], [4.681, 8.892, 6.897], [5.628, 5.337, 7.154], [1.874, 1.755, 9.247], [3.78, 10.468, 5.088], [0.671, 0.197, 11.848], [2.635, 6.974, 13.722], [1.153, 9.834, 9.492], [5.81, 5.608, 22.901], [7.064, 2.106, 24.483], [8.655, 0.564, 19.763], [5.86, 1.953, 20.818], [8.533, 5.61, 23.088], [5.81, 2.107, 22.901], [5.772, 0.357, 24.858], [6.174, 5.394, 17.432], [5.771, 7.363, 24.857], [5.387, 1.68, 18.83], [6.287, 4.281, 15.505], [10.052, 5.518, 19.105], [0.518, 3.859, 24.849], [9.649, 7.358, 23.376], [4.658, 7.329, 21.343], [9.764, 7.232, 21.188], [10.178, 2.026, 19.332], [8.652, 7.16, 19.353], [8.926, 3.741, 19.315], [7.067, 9.105, 24.483], [7.727, 8.102, 12.497], [3.285, 2.109, 23.097], [5.813, 9.103, 22.899], [9.647, 3.858, 23.375], [0.518, 0.358, 24.85], [10.289, 6.5, 16.549], [8.534, 9.107, 23.089], [4.919, 3.868, 21.041], [6.952, 7.654, 20.317], [4.397, 7.361, 23.387], [7.736, 5.277, 20.107], [8.214, 7.356, 24.906], [2.959, 3.858, 24.909], [7.596, 6.674, 17.7], [5.771, 3.861, 24.858], [7.715, 2.462, 20.37], [8.212, 3.858, 24.901], [1.81, 9.107, 24.483], [7.835, 1.056, 17.962], [0.517, 7.358, 24.85], [2.842, 2.247, 19.714], [10.426, 9.28, 16.427], [5.96, 5.829, 20.819], [0.723, 8.099, 18.739], [1.019, 2.179, 20.799], [0.561, 5.602, 22.893], [4.439, 9.603, 16.184], [1.811, 5.606, 24.481], [7.066, 5.608, 24.482], [5.415, 8.254, 14.164], [4.487, 0.425, 21.228], [8.566, 8.679, 15.011], [9.648, 0.359, 23.377], [3.282, 9.111, 23.097], [2.958, 0.359, 24.912], [3.283, 5.61, 23.095], [0.557, 2.106, 22.895], [8.214, 0.357, 24.904], [4.399, 0.359, 23.388], [1.783, 0.069, 20.323], [0.578, 8.962, 20.693], [3.342, 0.386, 19.062], [5.56, 9.077, 20.726], [4.399, 3.861, 23.386], [9.57, 3.574, 17.245], [3.355, 4.19, 19.276], [10.011, 3.829, 21.18], [0.56, 9.104, 22.895], [8.531, 2.108, 23.089], [1.812, 2.108, 24.481], [2.957, 7.358, 24.91], [0.919, 5.779, 20.742], [6.807, 3.013, 15.408], [4.073, 4.204, 15.323], [2.134, 5.713, 18.978], [2.194, 7.81, 16.474], [2.954, 0.624, 15.718], [3.484, 1.556, 17.214], [7.266, 9.717, 13.841], [3.839, 7.946, 15.223], [7.041, 3.603, 18.056], [1.749, 3.66, 17.669], [5.018, 5.614, 19.075], [1.065, 1.58, 15.664], [9.389, 9.628, 15.654], [4.854, 6.263, 16.077], [9.003, 0.409, 15.346], [7.854, 2.808, 14.606], [1.811, 7.491, 21.122], [9.823, 2.483, 15.281], [4.533, 9.324, 19.103], [1.539, 8.136, 11.57], [9.978, 0.383, 21.334], [5.965, 0.39, 13.468], [4.415, 4.593, 13.177], [9.145, 9.164, 19.469], [0.774, 5.132, 17.132], [6.961, 0.096, 20.728], [2.621, 9.789, 14.408], [2.441, 5.159, 15.528], [2.055, 10.091, 17.614]]}, "structure_after_r2SCAN": {"cell_angstrom": [10.5, 10.5, 30.0], "elements": "O O Si O O O O O O O Si O O O Si Si O O Si Si O O Si Si O O Si O Si Si O Si Si Si Si Si O Si Si O Si O Si O O O O O Si O O O O O O Si O O O O O O O Si O O Si O O O O O O Hf Hf Hf O O O Hf O O O O O Hf O O O Hf Hf Hf O O O Hf O O O O O Hf O O O O O O O Hf O O O O Hf O Hf O O Hf Hf O O O Hf O O O O O Hf O Hf Hf Hf Hf O Hf O O O Hf O Hf B U O O U O U U O O O O B O O O O U O O O O O O U O O O O", "tags": "10100010110100101111011010000011100011111111101011110000100000100001011122112221211122111112122221211212212122121111121221112222222111121112222111111111111111111111111111111", "positions_angstrom": [[8.472, 8.713, 9.985], [10.096, 2.97, 6.012], [1.71, 9.762, 11.079], [10.276, 7.886, 8.135], [8.275, 9.634, 7.492], [0.673, 5.413, 7.254], [8.076, 4.292, 10.431], [6.567, 9.819, 5.347], [1.079, 6.426, 9.71], [10.192, 2.183, 13.328], [7.968, 6.648, 6.361], [0.148, 4.093, 15.193], [10.433, 0.871, 7.556], [6.603, 4.826, 8.353], [7.253, 8.173, 10.927], [10.237, 1.318, 6.002], [4.279, 3.913, 17.374], [2.024, 3.884, 21.112], [9.912, 1.18, 12.108], [1.571, 5.045, 10.301], [8.426, 7.992, 5.505], [3.462, 2.979, 11.104], [4.152, 4.345, 11.682], [3.906, 7.888, 7.911], [6.871, 6.69, 10.383], [9.047, 0.356, 5.377], [1.273, 0.52, 8.387], [5.052, 3.951, 6.531], [8.095, 9.594, 5.879], [8.754, 8.41, 8.444], [5.367, 4.666, 10.685], [4.445, 8.979, 10.795], [3.082, 2.798, 9.518], [2.573, 0.771, 5.848], [4.541, 2.48, 6.982], [5.128, 10.182, 6.012], [3.331, 10.119, 11.17], [2.788, 7.174, 12.24], [6.563, 1.814, 17.945], [6.142, 1.778, 16.347], [6.76, 5.136, 9.958], [6.023, 9.256, 10.747], [1.272, 8.616, 17.498], [2.487, 4.289, 9.206], [2.709, 5.533, 11.488], [2.347, 10.496, 7.283], [3.71, 2.344, 14.787], [4.578, 6.407, 7.762], [9.465, 3.511, 10.068], [0.286, 4.224, 10.773], [4.235, 7.669, 11.735], [9.51, 2.016, 10.711], [7.896, 7.128, 7.93], [5.435, 1.147, 6.694], [3.135, 2.264, 6.186], [9.962, 4.317, 6.974], [8.731, 0.158, 12.538], [4.354, 2.448, 8.589], [2.32, 7.533, 7.672], [6.473, 6.124, 6.004], [8.878, 5.3, 6.251], [1.109, 0.936, 5.167], [4.002, 8.518, 9.339], [0.96, 6.769, 8.147], [9.624, 3.639, 8.421], [4.681, 8.892, 6.897], [5.628, 5.337, 7.154], [1.865, 1.799, 9.202], [3.78, 10.468, 5.088], [0.785, 0.292, 11.883], [2.826, 6.965, 13.797], [1.173, 9.864, 9.528], [5.795, 5.388, 23.083], [7.05, 1.886, 24.664], [8.643, 0.326, 19.927], [5.871, 1.738, 21.02], [8.518, 5.39, 23.269], [5.796, 1.887, 23.082], [5.758, 0.137, 25.039], [6.172, 5.179, 17.616], [5.756, 7.143, 25.038], [5.366, 1.515, 19.024], [6.28, 4.054, 15.628], [10.049, 5.32, 19.262], [0.503, 3.639, 25.03], [9.634, 7.138, 23.557], [4.642, 7.104, 21.511], [9.753, 7.016, 21.344], [10.164, 1.816, 19.482], [8.607, 6.942, 19.54], [8.923, 3.53, 19.502], [7.052, 8.885, 24.664], [7.645, 8.152, 12.47], [3.27, 1.889, 23.278], [5.798, 8.883, 23.081], [9.632, 3.638, 23.556], [0.504, 0.138, 25.031], [10.363, 6.411, 16.761], [8.52, 8.887, 23.27], [4.904, 3.644, 21.214], [6.927, 7.428, 20.502], [4.382, 7.141, 23.568], [7.71, 5.054, 20.27], [8.199, 7.136, 25.087], [2.944, 3.638, 25.09], [7.573, 6.472, 17.862], [5.756, 3.641, 25.039], [7.707, 2.244, 20.523], [8.197, 3.638, 25.083], [1.795, 8.887, 24.664], [7.797, 0.817, 18.128], [0.502, 7.138, 25.031], [2.798, 2.046, 19.876], [10.59, 9.115, 16.491], [5.932, 5.601, 21.01], [0.838, 8.006, 18.885], [0.99, 1.954, 20.974], [0.546, 5.382, 23.074], [4.51, 9.567, 16.399], [1.796, 5.386, 24.663], [7.051, 5.388, 24.664], [5.593, 8.248, 14.412], [4.469, 0.218, 21.383], [8.862, 8.545, 14.906], [9.633, 0.139, 23.558], [3.268, 8.891, 23.278], [2.944, 0.139, 25.093], [3.268, 5.39, 23.277], [0.543, 1.886, 23.076], [8.199, 0.137, 25.086], [4.384, 0.139, 23.57], [1.794, -0.141, 20.523], [0.581, 8.749, 20.865], [3.366, 0.192, 19.297], [5.543, 8.853, 20.911], [4.384, 3.641, 23.567], [9.585, 3.39, 17.35], [3.326, 3.972, 19.44], [9.991, 3.611, 21.339], [0.545, 8.884, 23.076], [8.516, 1.888, 23.27], [1.797, 1.888, 24.662], [2.942, 7.138, 25.092], [0.898, 5.568, 20.946], [6.757, 2.756, 15.573], [4.1, 4.211, 15.378], [2.139, 5.539, 19.151], [2.356, 7.681, 16.642], [3.022, 0.59, 15.905], [3.497, 1.474, 17.426], [7.485, 9.667, 13.945], [3.985, 7.921, 15.398], [7.047, 3.385, 18.182], [1.741, 3.498, 17.841], [5.012, 5.359, 19.241], [1.104, 1.447, 15.752], [9.592, 9.468, 15.69], [4.951, 6.17, 16.183], [9.102, 0.233, 15.476], [7.815, 2.501, 14.797], [1.795, 7.27, 21.3], [9.853, 2.409, 15.436], [4.553, 9.12, 19.265], [1.666, 8.204, 11.655], [9.968, 0.171, 21.49], [6.147, 0.22, 13.427], [4.442, 4.519, 13.202], [9.146, 8.929, 19.612], [0.82, 5.024, 17.34], [6.953, -0.122, 20.899], [2.786, 9.719, 14.576], [2.431, 5.07, 15.625], [2.129, 9.987, 17.742]]}, "run_times": ["melt and quench of 2 cells with the learned potential PET-MAD, 64 runs (173 atoms): 2,401 to 6,276 s each on 4 vCPUs (AMD EPYC, Intel Xeon).", "r²SCAN relaxation, 126 runs (173 atoms): 574 to 7,458 s each on 16 vCPUs (AMD EPYC, Intel Xeon).", "HSE06 single point, 4 runs (173 atoms): 693 to 2,666 s each on 16 vCPUs (AMD EPYC, Intel Xeon)."]}